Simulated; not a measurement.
{"formula": "C12H8AgAsF6N4S", "space_group": "P-1", "property": "relaxed structure and formation energy", "method": {"name": "r²SCAN+rVV10", "program": "dft", "known_error": "On molecular and organic crystals with hydrogen in our tests, none with a Hubbard U, it put 14 formation energies 0.1 eV per atom below their measured enthalpies, and made volumes 5% too small, on average. Its competing phases and elements may have used any of our builds. Put on one zero, their energies agreed within 0.13 meV per atom in nine of ten, but about one magnetic run in fifty ended in another state."}, "notes": ["The hull is built from a list of measured and predicted phases of these elements, in the same method. Most of those were relaxed by a learned potential and then loosely by DFT, which in a few left the potential's cell as it was.", "In our tests the cohesive energies of 22 transition metals missed by 0.4 eV per atom on average, and a compound carries its elements' errors in proportion.", "The formation energy leaves out zero-point energy, which matters with so much hydrogen.", "The cohesive energy is relative to free atoms, and not to free molecules.", "An organic compound can lie far above the hull and still keep, since its bonds change only over high barriers.", "The groups are judged by their atoms' distances, and leave out bonds to metals.", "A label such as C1 counts that element's sites, in the structure's order.", "Our list of phases has no other structure of this formula, so none was compared.", "r²SCAN+rVV10 puts Cu's and Ag's filled d levels too high, so such a compound's gap is typically 0.6 to 1.1 eV too narrow, and can close."], "structure": {"cell": {"a": 8.319, "b": 8.303, "c": 10.779, "alpha": 87.02, "beta": 78.41, "gamma": 80.74}, "sites": [["Ag", "2i", 0.2294, 0.0443, 0.0727], ["C", "2i", 0.0071, 0.2375, 0.5041], ["C", "2i", 0.0592, 0.0491, 0.6716], ["C", "2i", 0.0671, 0.4248, 0.7977], ["C", "2i", 0.0877, 0.737, -0.0018], ["C", "2i", 0.1025, 0.5312, 0.1604], ["C", "2i", 0.1193, 0.1306, 0.56], ["C", "2i", 0.1527, 0.3015, 0.8627], ["C", "2i", 0.1597, 0.7395, 0.4384], ["C", "2i", 0.1814, 0.6124, 0.0556], ["C", "2i", 0.2084, 0.8257, 0.3264], ["C", "2i", 0.3324, 0.257, 0.8296], ["C", "2i", 0.38, 0.8027, 0.257], ["As", "2i", 0.4975, 0.7396, 0.7128], ["N", "2i", 0.0758, 0.2195, 0.9624], ["N", "2i", 0.1006, 0.9313, 0.2725], ["N", "2i", 0.4197, 0.1908, 0.9135], ["N", "2i", 0.418, 0.8435, 0.136], ["H", "2i", 0.0499, 0.3015, 0.4165], ["H", "2i", 0.1431, 0.9631, 0.717], ["H", "2i", 0.1347, 0.4883, 0.719], ["H", "2i", 0.1454, 0.8042, 0.9172], ["H", "2i", 0.1723, 0.4337, 0.2072], ["H", "2i", 0.2502, 0.1078, 0.518], ["H", "2i", 0.2505, 0.6556, 0.4784], ["H", "2i", 0.3133, 0.5819, 0.019], ["S", "2i", 0.4499, 0.2808, 0.6815], ["F", "2i", 0.3132, 0.6742, 0.6982], ["F", "2i", 0.3186, 0.194, 0.272], ["F", "2i", 0.3863, 0.8783, 0.8265], ["F", "2i", 0.3888, 0.397, 0.4013], ["F", "2i", 0.4705, 0.8867, 0.5952], ["F", "2i", 0.4777, 0.4081, 0.1692]], "relaxed_in": "r²SCAN+rVV10", "before_relaxation": {"source": "a measured one from the Crystallography Open Database", "space_group": "P-1", "cell": {"a": 8.412, "b": 8.686, "c": 11.089, "alpha": 86.13, "beta": 77.82, "gamma": 80.35}, "sites": [["Ag", "2i", 0.2195, 0.0525, 0.0767], ["C", "2i", 0.0023, 0.2283, 0.5159], ["C", "2i", 0.0524, 0.046, 0.6758], ["C", "2i", 0.0726, 0.4191, 0.7992], ["C", "2i", 0.0899, 0.7269, 0.0031], ["C", "2i", 0.0944, 0.5348, 0.1641], ["C", "2i", 0.1115, 0.1248, 0.5683], ["C", "2i", 0.1524, 0.301, 0.864], ["C", "2i", 0.1637, 0.7482, 0.4269], ["C", "2i", 0.1772, 0.6088, 0.0637], ["C", "2i", 0.212, 0.8311, 0.3201], ["C", "2i", 0.3319, 0.2502, 0.8331], ["C", "2i", 0.3832, 0.8104, 0.2508], ["As", "2i", 0.4984, 0.7375, 0.7087], ["N", "2i", 0.0722, 0.2265, 0.9621], ["N", "2i", 0.1051, 0.9346, 0.2673], ["N", "2i", 0.4132, 0.1792, 0.9132], ["N", "2i", 0.4221, 0.8555, 0.1354], ["H", "2i", 0.0392, 0.2838, 0.4412], ["H", "2i", 0.1286, 0.9735, 0.7115], ["H", "2i", 0.1327, 0.4686, 0.7294], ["H", "2i", 0.1481, 0.7778, 0.9332], ["H", "2i", 0.151, 0.4531, 0.2078], ["H", "2i", 0.2254, 0.1076, 0.5313], ["H", "2i", 0.2416, 0.6763, 0.4614], ["H", "2i", 0.2926, 0.5796, 0.036], ["S", "2i", 0.451, 0.2792, 0.6899], ["F", "2i", 0.3198, 0.6779, 0.6923], ["F", "2i", 0.3236, 0.2032, 0.2736], ["F", "2i", 0.3846, 0.8702, 0.8132], ["F", "2i", 0.3878, 0.3928, 0.3972], ["F", "2i", 0.4812, 0.8749, 0.5926], ["F", "2i", 0.486, 0.4015, 0.177]]}}, "values": {"formation_energy_eV_per_atom": -0.481, "energy_above_hull_meV_per_atom": 248, "cohesive_energy_eV_per_atom": 4.88, "band_gap_eV": 1.62, "gap_is_direct": false, "least_direct_gap_eV": 1.64, "density_g_per_cm3": 2.48, "volume_Å3_per_atom": 10.9, "magnetic_order": "none", "covalent_groups_of_non_metals_per_formula_unit": {"C12H8N4S": 1, "AsF6": 1}, "dimensions_of_bonding": 0, "is_polar": false, "nearest_neighbours_Å": {"C–H": 1.08, "C–N": 1.32, "C–S": 1.71, "As–F": 1.74, "Ag–N": 2.23}, "neighbours": {"Ag": "4 N at 2.23 to 2.50 Å and 1 F at 2.82 Å [1 more F at 3.01 Å]", "C1, C3, C5, C6, C8 and C9": "1 H at 1.08 Å and 2 C at 1.39 Å (C–C–C 118 to 119°)", "C2 and C4": "1 H at 1.08 Å, 1 N at 1.33 to 1.34 Å and 1 C at 1.39 Å (N–C–C 123°)", "C7 and C10": "1 N at 1.35 Å and 2 C at 1.39 to 1.46 Å", "C11 and C12": "1 N at 1.32 Å, 1 C at 1.46 Å (N–C–C 122°) and 1 S at 1.71 to 1.72 Å", "As": "6 F (4 at 1.74 and 2 at 1.75 Å) [AsF₆ octahedron]", "N1 and N2": "2 C at 1.33 to 1.35 Å (118° apart) and 1 Ag at 2.23 to 2.42 Å", "N3 and N4": "1 C at 1.32 Å, 1 N at 1.34 Å (C–N–N 112 to 114°) and 1 Ag at 2.27 to 2.50 Å", "H1, H2, H3, H4, H5, H6, H7 and H8": "1 C at 1.08 Å", "S": "2 C at 1.71 and 1.72 Å (87° apart)", "F1, F3, F4, F5 and F6": "1 As at 1.74 to 1.75 Å", "F2": "1 As at 1.75 Å and 1 Ag at 2.82 Å (As–F–Ag 132°)"}, "shortest_distances_of_other_pairs_Å": {"Ag–C": 3.05}, "lowest_mixture_of_other_formulas": [{"formula": "C", "share_of_atoms": 0.364}, {"formula": "NH4HF2", "space_group": "Pmna", "share_of_atoms": 0.323, "formation_energy_eV_per_atom": -1.183, "structure_is_from": "the Materials Project"}, {"formula": "AsF3", "space_group": "Pna2_1", "share_of_atoms": 0.101, "formation_energy_eV_per_atom": -2.296, "structure_is_from": "the Materials Project"}, {"formula": "N2H8AsF5", "space_group": "C2/c", "share_of_atoms": 0.081, "formation_energy_eV_per_atom": -1.308, "structure_is_by_analogy": true}, {"formula": "N2", "space_group": "P4_2/mnm", "share_of_atoms": 0.071, "formation_energy_eV_per_atom": -0.047, "structure_is_from": "the Materials Project"}, {"formula": "AgS2", "space_group": "Pa-3", "share_of_atoms": 0.03, "formation_energy_eV_per_atom": -0.093, "structure_is_by_analogy": true}, {"formula": "Ag2S", "space_group": "P2_1/c", "share_of_atoms": 0.03, "formation_energy_eV_per_atom": -0.107, "structure_is_from": "the Materials Project"}], "energy_above_that_mixture_meV_per_atom": 248}, "measured": ["Measured at 173 K: a = 8.412 Å, b = 8.686 Å, c = 11.089 Å, α = 86.13°, β = 77.82° and γ = 80.35° (Niu et al., CrystEngComm, 2009; COD 7200596). The relaxed volume is 7.8% smaller. In the measured cell, the relaxed fractional coordinates put every atom but H within 0.18 Å of its measured place, and every H within 0.31 Å. A measured place of H is often rough, above all where it was found with X-rays, which hardly see H and put it too near the atom that it is bonded to."], "notes_on_the_results": {"notes": ["DFT reaches this structure both by itself and after a learned potential has taken the relaxation's first steps. No distortion of lower symmetry was looked for, except any that an order of spins or orbitals brings, so the crystal may be unstable against one.", "Its volume ends 8% smaller than in the measured structure from which it began. The calculation leaves out thermal and zero-point expansion.", "Through its 4 N and 1 F, Ag shares a corner with 1 As. Through its 6 F, As shares a corner with 1 Ag. That count leaves out C and S.", "The strongest bonds, judged by their lengths, form separate Ag₂C₂₄N₈H₁₆S₂ and AsF₆ groups, and the shortest contact between those is H–F at 2.21 Å. Between atoms other than H it is F–F at 2.74 Å.", "The formation energy is relative to fcc Ag, graphite, grey As, N₂ molecules, H₂ molecules, orthorhombic S₈ and F₂ molecules.", "No moments survive from a start with parallel spins.", "The band gap is indirect, from Γ to the zone-boundary point k = (0, 0.5, 0). The least direct gap lies at the zone-boundary point k = (0, 0.5, 0). Here k is in the reciprocal axes of the conventional cell."]}, "run_times": {"relaxation_and_ground_state": ["The learned potential PET-MAD, first guess at the structure, which DFT may not use (66 atoms): 56 s on 4 vCPUs (AMD EPYC).", "r²SCAN+rVV10 single point, 2 runs (66 atoms, 18 k-points, spin-polarised): 26 to 36 s each on 16 vCPUs (Intel Xeon).", "r²SCAN+rVV10 relaxation, 4 runs (66 atoms): from 20 s (18 k-points, 2 steps) to 83 s (60 k-points, 2 steps) on 16 vCPUs (Intel Xeon), summing to 3.9 min.", "r²SCAN+rVV10 single point with band energies, 3 runs (66 atoms, 18 k-points): from 16 s (bands at 30 k-points) to 62 s (bands at 95 k-points) on 16 vCPUs, summing to 1.9 min.", "Together these used 1.9 vCPU-hours."]}}